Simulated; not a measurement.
{"formula": "K2NaCo(CN)6", "space_group": "P2_1/c", "property": "surface energy and band edges", "of": {"face": "(0 1 0)", "termination": "N, with CN at 0.94 Å and C at 1.53 Å beneath it as cut"}, "method": {"name": "r²SCAN on a slab, with HSE06 for the band edges that are marked so", "program": "dft", "known_error": "In our tests on ten faces, ionisation energies were on average 0.4 eV off in HSE06 and 0.8 in r²SCAN, and up to 1.1 and 1.7 too low (MgO), and seven faces' affinities 0.3 and 0.4 eV off on average, and up to 0.9 and 1.2; the surface energy is untested."}, "notes": ["The band edges are the crystal's own, and leave out the face's states in the gap.", "The cut isn't flat, but goes round some atoms.", "The slab is bare and stoichiometric. A learned potential (PET-OMat) chose its cut and starting positions, from which r²SCAN relaxed it, with its middle held. A reconstruction may have been missed.", "The remaining notes are on the crystal's structure and ground state.", "The gap in r²SCAN is typically 20 to 30% too narrow, by our tests.", "r²SCAN puts the magnetic metals Cr, Fe and Co too low in energy beside many of their compounds, so this crystal's energy above the hull may be too high."], "caution": "Some of these results are doubtful; see the notes after them.", "values": {"surface_energy_J_per_m2": 0.28, "ionisation_energy_eV": 8.28, "electron_affinity_eV": 3.44, "ionisation_energy_hse06_eV": 9.42, "electron_affinity_hse06_eV": 2.56, "gap_at_face_eV": 4.34, "filled_surface_states_above_valence_top_eV": 0.5, "tensile_surface_stress_averaged_over_directions_N_per_m": -0.1, "outer_atoms_move_out_from_slab_middle_A": {"N": -0.12}}, "structure": {"cell": {"a": 6.997, "b": 7.516, "c": 12.257, "beta": 123.5}, "sites": [["K", "4e", 0.2159, 0.0819, 0.7454], ["Na", "2a", 0, 0, 0], ["Co", "2d", 0.5, 0, 0.5], ["C", "4e", 0.2429, 0.1314, 0.4616], ["C", "4e", 0.324, 0.7084, 0.9511], ["C", "4e", 0.4161, 0.0282, 0.3273], ["N", "4e", 0.0803, 0.2115, 0.4351], ["N", "4e", 0.2094, 0.6653, 0.4193], ["N", "4e", 0.3616, 0.0488, 0.2198]], "relaxed_in": "r²SCAN", "starting_structure": "a measured one from the Crystallography Open Database", "slab": {"atoms": 96, "thickness_A": 22.5, "surface_cell": {"a": 7.0, "b": 10.22, "gamma": 91.3}}}, "ground_state": {"method": "r²SCAN", "program": "dft", "energy_above_hull_meV_per_atom": 61, "magnetic_order": "none"}, "notes_on_the_results": {"notes": ["The band edges in HSE06 rest on its gap for the crystal, of 6.86 eV. If this gap lies between the filled and the empty d levels of Co, HSE06 may overstate it, since in pyrite it sets such levels over 1 eV farther apart than GW does (Zhang and Jiang, 2021, Front. Chem. 9, 747972).", "The cut breaks 8.4 K–N (2.85 to 3.34 Å), 5.6 Na–N (2.48 to 2.50 Å) and 2.8 K–C (3.16 Å) bonds per nm², besides 2.8 K–C (3.34 Å) contacts, for the two new faces together."]}, "run_times": {"this_property": ["The learned potential PET-OMat, first guess at the structure, which DFT may not use (32 atoms): 15 s on 4 vCPUs (AMD EPYC).", "The learned potential PET-OMat, screening and relaxations of candidate slabs, 3 runs (at most 128 atoms): from 4.5 min (1 face) to 21 min (13 faces) on 16 vCPUs (AMD EPYC), summing to 31 min.", "r²SCAN relaxation in a fixed cell, 8 runs (cell with vacuum): from 16 s (32 atoms, 9 k-points, 4 steps) to 85 s (96 atoms, 6 k-points, 11 steps) on 16 vCPUs (AMD EPYC), summing to 4.8 min.", "r²SCAN single point, 7 runs (32 atoms): from 19 s (24 k-points) to 70 s (9 k-points, cell with vacuum) on 4 vCPUs, summing to 4.2 min.", "r²SCAN single point, 7 runs (cell with vacuum): from 13 s (64 atoms, 9 k-points) to 37 s (96 atoms, 6 k-points) on 16 vCPUs (AMD EPYC), summing to 2.5 min.", "r²SCAN single point with band energies, 4 runs (cell with vacuum): from 31 s (64 atoms, 9 k-points, bands at 16 k-points) to 80 s (96 atoms, 6 k-points, bands at 14 k-points) on 16 vCPUs (AMD EPYC), summing to 3.4 min.", "r²SCAN single point with band energies, 2 runs (32 atoms, bands at 1 k-point): 12 s (12 k-points) and 14 s (18 k-points) on 4 vCPUs (Intel Xeon).", "HSE06 single point with band energies (32 atoms, 12 k-points, bands at 2 k-points): 25 s on 16 vCPUs (AMD EPYC).", "HSE06 single point, 3 runs (4 k-points, cell with vacuum): from 26 s (32 atoms) to 64 s (64 atoms) on 16 vCPUs (AMD EPYC), summing to 1.9 min.", "Together these used 12 vCPU-hours.", "These runs were for 4 cuts of its faces together."]}}